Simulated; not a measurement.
{"formula": "Ce3FeAlS7", "space_group": "P6_3", "property": "a calculation that gave no result", "of": {"calculation": "the spins' linear response", "settings": {"transition": "Curie", "functional": "r2SCAN"}}, "method": {"name": "the spins' linear response, for the crystal as relaxed in r²SCAN", "program": "dft"}, "notes": ["The remaining notes are on the crystal's structure and ground state.", "r²SCAN leaves the 4f electron of trivalent Ce at the Fermi level, which can make an insulator a metal. A partly filled 4f shell has several states in r²SCAN, and a calculation can end in one that is up to 0.1 eV per atom above the lowest.", "Beside the open 4f shell of trivalent Ce, Eu or Yb, the gap in r²SCAN usually opens at the 4f levels, and was 4 to 8 times too narrow in our tests on five oxides.", "r²SCAN can choose the wrong magnetic order, or give one to a crystal that really has none."], "caution": "The crystal's structure or ground state is in some doubt; see the notes after the results.", "structure": {"cell": {"a": 10.041, "c": 6.113}, "sites": [["Ce", "6c", 0.1444, 0.3741, 0], ["Fe", "2a", 0, 0, 0.3035], ["Al", "2b", "1/3", "2/3", 0.422], ["S", "2b", "1/3", "2/3", 0.7856], ["S", "6c", 0.0913, 0.2307, 0.5613], ["S", "6c", 0.0983, 0.5778, 0.2759]], "relaxed_in": "r²SCAN", "starting_structure": "a calculated one from the Materials Project"}, "ground_state": {"method": "r²SCAN", "program": "dft", "energy_above_hull_meV_per_atom": 0, "magnetic_order": "ferrimagnetic"}, "notes_on_the_results": {"notes": ["The calculation in r²SCAN gave no ordering temperature. The order doesn't hold on the finer mesh, since some of its spins turn over, so there are no values.", "The remaining notes are on the crystal's structure and ground state.", "Its opposed Ce and Fe moments are equal, as in an antiferromagnet, and it counts as ferrimagnetic only because the cell that was calculated lacks the symmetry that relates their sites in the structure that is given.", "In its magnetic order, a distortion strains the crystal by up to 0.6% and shifts atoms by up to 0.05 Å, which is averaged out in the structure that is given."]}, "run_times": {"this_calculation": ["r²SCAN single point (24 atoms, 36 k-points, spin-polarised, light settings): 10 min on 16 vCPUs (AMD EPYC).", "r²SCAN single point with exchange couplings (24 atoms, 72 k-points, spin-polarised): 92 min on 32 vCPUs (Intel Xeon).", "Together these used 52 vCPU-hours."]}}